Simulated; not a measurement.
{"film": "CoSi2", "face": "CoSi₂(111)", "precursor": "Co(tmeda)Cl2", "co_reactants": ["SiHCl3", "H2"], "abbreviations": {"tmeda": "tetramethylethylenediamine, C6H16N2"}, "about": "A calculated cycle of thermal atomic layer deposition (ALD), in growth on one face of the film itself, so it says nothing of nucleation on another material. Its values are calculated, and use a measurement only where they say so. The precursor and the process may never have been tried, and volatility wasn't calculated. * marks an adsorbed species, (g) a gas and (s) a solid. Formulas show which atoms are joined, and no multiple bonds.", "caveat": "In rev-vdW-DF2's tests of this slab with Cl, CO and an adatom, a finer k-mesh than the energies' moved an energy of adsorption by up to 0.02 eV (1.6%), a wider cell (where the site was the same) by 0.01 eV (1.2%), and more held layers by 0.09 eV (7.5%), where the percentages are of those energies' mean size.", "series": ["Thermal ALD on CoSi₂(111) with SiHCl3 and then H2, in which the metal's precursor changes", "Thermal ALD on CoSi₂(111) from Co(tmeda)Cl2, in which the co-reactant changes", "Thermal ALD from Co(tmeda)Cl2 and SiHCl3 and then H2, in which the film or its face changes"], "conditions": "Co(tmeda)Cl2 at 10 Pa for 2 s, then SiHCl3 at 100 Pa for 10 s, then H2 at 100 Pa for 10 s, each followed by 5 s in vacuum.", "method": {"slab": "The slab was cut from the crystal at rev-vdW-DF2's lattice (a = 5.349 Å), and is 10.7 Å thick, with its lowest 50% of atoms held and Si outermost. In rev-vdW-DF2 it had the lowest surface energy of 18 endings of 9 low-index faces that aren't polar, each in its smallest cell, at chemical potentials midway between those of the film's equilibria with its two neighbouring solids.", "dft": "Plane-wave PAW DFT in our DFT code. Each adsorbed fragment and each step was calculated alone on a slab about 11 to 14 Å wide. Learned potentials proposed poses and paths, and rev-vdW-DF2 gave the structures and the adsorbates' harmonic vibrations. r²SCAN+rVV10, optB88-vdW and RPBE are single points on those. optB88-vdW is close kin to rev-vdW-DF2, so their agreement shows little. RPBE has no dispersion, and can leave a molecule unbound on those structures, which acts as a false barrier to its landing, so its kinetics means little for bulky precursors.", "network": "The steps were listed by rule: the loss of each ligand, the scissions of small fragments, chosen transfers of H and of ligands, and the ways to volatile products. A step outside that list may be faster. A metal complex or silane that any of our cycles doses is taken only in the pose in which it lands, even where a step makes it on the face. Some have a form that is lower by 0.2 to about 2 eV, so such a step can be far too slow. A larger ligand breaks down only by the one or two routes that a rough search with the learned potential PET-MAD found easiest, and takes H in one order. That choice matters: for one Ru precursor, adding other cycles' carbon fragments cut the growth 7 to 600 times, and the precursor's own deposition thousands of times.", "rates": "Harmonic transition-state theory, on the adsorbates' own modes less a saddle's lowest, with those under 50 cm⁻¹ raised to that, and ideal gases with their full entropy. There's no tunnelling, and equivalent paths count once. Diffusion and a molecule's landing in its adsorbed state are assumed to have no barrier. An atom joins or leaves a solid, with no barrier, as a bare adatom. On a flat face a lone one usually lies well above the solid, so the last ligand may leave more easily at a real step or island. A metal atom can also do so with one of the face's O, as at a kink, and in a further run with one halogen. Either can give etching, which may or may not be real. Where DFT's layers of a compound film's own elements, or of Al or Zn, gather into islands, atoms also pass straight between those and the solids, which can speed etching as well as growth, though a step's values are a lone adatom's. Other atoms first have to leave theirs.", "simulation": "Our own mean-field rate equations, with 15 sites a nm² and nothing fitted to measurements, ran from the clean face for up to 100 cycles. Residues can go on building up for thousands, so even a growth that isn't marked as still changing may later fall, or stop. By-products never return, one with a metal, Si or B but no C or H leaves no faster than its vapour pressure in that functional allows (where it isn't also a reactant, and the calculated solids and 100 Pa of O2 can make it up; RPBE's is often many powers of ten above the others', and can give false etching), and the face keeps its structure. In a cycle, residues stay on top and block the face, and a solid that their chemical potentials favour is only noted. The precursor was also run by itself, on the steps that all its cycles on this face share, and once more with its metal's carbides, nitrides, oxides and phosphides free to grow and one atomic layer of the film within reach. Any carbon of its own can also become graphite, with no barrier, in a third such run, and in no other. In those three its own O, and its N except on a nitride, are crowded as its other fragments are. No other solid has a surface of its own, so the model can miss the growth of an oxide that ends a real window. The cycles ended sooner only where they repeated exactly, or were very slow to integrate. Any others are marked as still changing if their deposit varied by over 5% plus 0.005 atoms a nm² in the last 30, unless they swing. A swing's mean can depend on the time steps. The metal and each calculated compound of the film's two elements can grow, with no barrier to nucleation or to mixing, though a bare metal atom reaches a compound only through its pure solid, and one atomic layer of the earlier film can react in each cycle, or in the whole of a reactant's run by itself. Many windows rest on that depth. Si or B that nothing takes up stays adsorbed, so its dose limits itself by assumption. Bare foreign adatoms that are under 1e-20 a site name no solid, unless the face also holds islands of them, or bare carbon chains.", "crowding": "A fragment's binding weakens as in DFT's layers of it, or of one with the same two or more atoms other than H, and steeply beyond the densest, which a small cell can make too sharp for a large ligand. Any other, and NH3, is raised by the layer's spreading pressure times its van der Waals footprint, and if it's volatile by at most its binding. Any attraction in DFT's layers is left out, unless single atoms gather into islands. A gas with a calculated vapour pressure counts as volatile above 1e-4 Pa, a sharp switch that can itself start or stop the growth. Only this cycle's own layers lend their curves, so another cycle on this face may crowd the same fragment differently. A molecule that may lie on top of the layer takes almost no room, so one that evaporates slowly can pile up past a layer. A metal complex's saddle is raised as its reactants are, and any other by the mean of its two sides. There are no hydrogen bonds between unlike species, so NH3 and H2O are hindered too much. In 5678 of our rev-vdW-DF2 calculations of a fragment or a saddle in a layer of another, made after this rule was chosen, the mean rise was 0.52 eV, and 0.80 eV by this rule, whose mean error was 0.50 eV (77% of the rises' mean size). 40% of those layers were of O, CO, Cl or F, and 75% on pure metals. A full layer can jam, since a step's products need their whole size in it, which can give a false lack of growth. Growth can be very sensitive to those sizes: making one residue 7% smaller cut one cycle's a hundredfold, and giving fragments that differ only in H their own sizes, in place of one, moved some onsets by over 200 K, in several functionals alike. The model also assumes that H crowds only H, that bare metal atoms crowd only each other, that a co-reactant's own O, N, halogen, Si, B, Al or Zn species crowd only each other (but for O beside a halide or oxide precursor), and that all the rest crowd each other. In DFT's layers those groups do crowd each other. The assumption stands in for a real layer's defects and for reactions on top of it, so the groups' amounts can add up to more than a real face holds. One further run has a single group. Where a layer was calculated in two cells, and its lone fragment binds more strongly in the wider one than in the narrower, that gain is left out, as is any smaller repulsion."}, "checks_against_measurements": ["This model missed our pass mark against published processes (70% of each outcome right, and temperatures within 50 K, better than guessing their median and 75% in order). So did an earlier version, whose cases guided its changes. It ran at its own doses, on flat faces, and is fitted to no case, but wasn't built blind to any. Growth counted, self-limited or not, at any temperature that the paper tried, unless one foreign solid stayed favoured. The figures are rev-vdW-DF2's. Its new cases are too few for a pass. Of 6 processes that grew the metal, it grew it in 3, but all of those are just old cases with one more dose. In 6 that grew an oxide or a nitride, it grew no metal, but nothing else either. For 7 precursors, its temperatures of decomposition were a mean 219 K from the published ones (42% of the absolute temperature; +162 K with its sign), or 120 K (23%; +40 K) if their carbon can become graphite, against 85 K for guessing their median. Many of the published ones are only upper bounds, and one is disputed. On the old cases, which are no test of the changes, it grew the metal in 19 of the 24 that did (RPBE in 4, and rev-vdW-DF2 in 2 if every adsorbate crowds every other), and wrongly in 3 of the 11 that didn't. It was off by 78 K (16%; +58 K) in 18 lowest reported temperatures of growth, against 47 K for guessing, and by 267 K (50%; +255 K) in 8 of decomposition, or 126 K (24%; +37 K) with graphite, against 86 K. Temperatures outside 50 to 650 °C count as those ends, and without graphite 9 of the 15 precursors didn't decompose below 650 °C. Most of the processes that grew the metal burn the ligands of Ru, Rh or Ir, and none confirms the model's growth from a chloride, or of a silicide or an aluminide.", "Against the tabulated enthalpies of 26 whole reactions of 12 precursors (halides, carbonyls and RuO₄), for each molecule of precursor, the mean absolute error was 1.57 eV (47% of the mean size) in rev-vdW-DF2, 1.59 (47%) in r²SCAN+rVV10, 1.94 (57%) in optB88-vdW and 1.76 (52%) in RPBE. Every one was too far uphill in every method, so the methods' spread doesn't show this error. VASP repeated three of them in all but RPBE, and was a further 0.05 to 0.36 eV uphill (2% to 13% of the error). In rev-vdW-DF2, 93 differences between them of over 0.3 eV (5.1 on average) were 15% off, and 95% had the right sign. So rev-vdW-DF2 missed our pass mark (0.5 eV and 15%). For 3 that burn two precursors' ligands, the mean absolute error was 5.53 eV (8.9% of the mean size) in rev-vdW-DF2, 4.46 (7.1%) in r²SCAN+rVV10, 5.67 (9.1%) in optB88-vdW and 4.88 (7.8%) in RPBE. So rev-vdW-DF2 missed our pass mark (the same).", "Against 15 barriers of small molecules on Ru, Rh, Ir and NiAl, derived from measurements (three are those of functionals that match molecular beams, one of them RPBE), the mean absolute error was 0.41 eV (46% of the mean size) in rev-vdW-DF2, 0.50 (55%) in r²SCAN+rVV10, 0.35 (39%) in optB88-vdW and 0.16 (18%) in RPBE. On average rev-vdW-DF2 put the 7 from the gas 0.56 eV (77%) too low, the 5 splittings on the surface 0.29 eV (31%) too low and the 3 recombinations 0.28 eV (22%) too high. In rev-vdW-DF2, 29 differences between them of over 0.2 eV (0.87 on average) were 58% off, and 86% had the right sign. So rev-vdW-DF2 missed our pass mark (0.2 eV and 25%, with differences under 50% off and 85% right in sign). RPBE met it. Trends between faces are barely tested. No measured case had a halogen, a precursor or a large ligand, or was on Mo or a silicide.", "Against 9 binding energies of H, O and small molecules on Ru, Rh and Ir, derived from measurements, the mean absolute error was 0.33 eV (29% of the mean size) in rev-vdW-DF2, 0.49 (43%) in r²SCAN+rVV10, 0.33 (29%) in optB88-vdW and 0.29 (25%) in RPBE. In rev-vdW-DF2, all of them were too strong. RPBE's error is mostly that of NH₃ and two alkanes, which it binds too weakly or not at all. In rev-vdW-DF2, 7 differences between them of over 0.2 eV (0.61 on average) were 25% off, and 100% had the right sign. So rev-vdW-DF2 missed our pass mark (0.2 eV and 25%, with differences under 50% off and 85% right in sign). Trends between faces are barely tested. No measured case had a halogen, a precursor or a large ligand, or was on Mo or a compound."], "this_network": {"fragments": 85, "steps": {"with a saddle": 124, "with no saddle on their lowest proposed path": 2, "with an estimated top": 3, "dropped, since a fragment of theirs falls apart by itself": 1, "left out for want of a value": 1}, "layers": 18, "left_out": ["Co(tmeda)Cl2* + H* → Co(tmeda)Cl* + HCl*"]}, "how_steps_are_given": "Each functional's list is the reaction energy and the barrier (electronic, in eV), and log10 of the rate constant per second at 200, 300 and 400 °C. All are for the bare face, and count from reactants that lie apart, so crowding changes them. A rate is the constant times each reactant's coverage, and a landing's is for one site at its dose's pressure. The bonds and the prefactor are rev-vdW-DF2's, and the prefactor goes with the electronic barrier at 300 °C. The lists of fastest steps rank only scissions, chosen transfers and desorption, and not additions or most other reverse steps, which may be faster.", "cycle": {"simulation": "rev-vdW-DF2's at 275 °C", "outcome": "self-limited growth, off the film's composition", "its last cycle's balance for each Co atom, to two figures, without traces but with side reactions, which an endless supply of gas can make huge": "Co(tmeda)Cl2(g) + 0.48 SiHCl3(g) + 1.4 H2(g) → 0.48 Co2Si(s) + 0.046 Co(s) + 0.84 tmeda(g) + 0.23 HN(CH3)2(g) + 0.083 CH3NCH2(g) + 0.16 C2H2(g) + 3.4 HCl(g)", "route": "One closed route along that cycle's net flows, for one unit of Co2Si. Others run beside it, so its net reaction needn't be the balance.", "net": {"reaction": "2 Co(tmeda)Cl2(g) + SiHCl3(g) + 3 H2(g) → Co2Si(s) + 2 tmeda(g) + 7 HCl(g)", "electronic energy, and free energy at 200, 300 and 400 °C with each gas at 1 bar, in eV": {"rev-vdW-DF2": [2.07, -0.13, -0.55, -0.97], "r²SCAN+rVV10": [4.26, 2.06, 1.64, 1.22], "optB88-vdW": [2.97, 0.76, 0.34, -0.07], "RPBE": [1.93, -0.27, -0.69, -1.11]}, "agreement": "The functionals disagree on the sign at 300 °C, where they differ by up to 2.33 eV, or 289% of its mean size.", "by_other_methods": {"about": "Enthalpy at 298 K, partly from measurement. The gases and the solid's free atoms are in each method, in Gaussians, with rev-vdW-DF2's vibrations. The atoms condense by their elements' measured enthalpies of sublimation (CRC Handbook, 2000), and a compound forms from its elements in rev-vdW-DF2. It has no spin–orbit coupling, whose lowering of a heavy atom would put deposition further downhill. No rate or simulation uses it. Against the tabulated enthalpies of 12 reductions of gaseous halides and oxides by H₂, the mean absolute error was 0.46 eV (20% of the mean size) in ωB97M-V, 0.55 (23%) in ωB97M(2) and 0.35 (15%) in CCSD(T). So ωB97M-V missed our pass mark (0.5 eV and 15%). On the 26 reactions by which the slabs' methods were checked, the mean absolute error was 0.72 eV (21% of the mean size) in ωB97M-V, 0.85 (25%) in ωB97M(2) and 0.32 (9.4%) in CCSD(T). On the 3 that burn ligands, the mean absolute error was 1.68 eV (2.7% of the mean size) in ωB97M-V, 1.68 (2.7%) in ωB97M(2) and 0.32 (2.1%) in CCSD(T) (on the 1 that gave a value). No scored case had Rh or Ir. The double hybrid ωB97M(2) can break down on Ni and Co complexes: it gives 4.0 eV for Ni(CO)4 → Ni + 4 CO, over twice CCSD(T)'s 1.9. No scored case had Co.", "enthalpy_at_25_°C_eV": {"ωB97M-V": 3.57, "ωB97M(2)": 3.95}}}, "doses": [{"dose": "Co(tmeda)Cl2", "sum": "2 Co(tmeda)Cl2(g) → 2 Co(s) + 2 tmeda(g) + 4 Cl*", "steps": [{"step": "Co(tmeda)Cl2(g) → Co(tmeda)Cl2*", "times": "2", "rev-vdW-DF2": [-2.35, 0.0, 3.7, 3.7, 3.6], "r²SCAN+rVV10": [-2.3, 0.0, 3.7, 3.7, 3.6], "optB88-vdW": [-2.35, 0.0, 3.7, 3.7, 3.6], "RPBE": [-0.3, 0.0, -0.2, -0.5, -0.7]}, {"step": "Co(tmeda)Cl2* → Co(tmeda)Cl* + Cl*", "times": "2", "rev-vdW-DF2": [-0.58, 0.09, 11.7, 11.8, 12.0], "r²SCAN+rVV10": [-0.11, 0.07, 11.9, 12.0, 12.1], "optB88-vdW": [-0.38, 0.1, 11.6, 11.8, 11.9], "RPBE": [-0.42, 0.07, 11.9, 12.0, 12.1], "bonds_at_the_saddle": "Co–Cl 3.03 Å", "log10_prefactor": 12.6}, {"step": "Co(tmeda)Cl* → Co(tmeda)* + Cl*", "times": "2", "note": "Its lowest proposed path had no saddle. Any further barrier is the height of a pose on that path over the lowest one.", "rev-vdW-DF2": [-0.38, 0.1, 12.3, 12.6, 12.8], "r²SCAN+rVV10": [-0.41, 0.12, 12.1, 12.4, 12.7], "optB88-vdW": [-0.35, 0.13, 12.0, 12.3, 12.6], "RPBE": [-0.45, 0.16, 11.7, 12.1, 12.4], "log10_prefactor": 13.5}, {"step": "Co(tmeda)* → Co* + tmeda*", "times": "2", "rev-vdW-DF2": [0.13, 0.61, 6.6, 7.7, 8.5], "r²SCAN+rVV10": [-0.07, 0.47, 8.1, 9.0, 9.6], "optB88-vdW": [0.16, 0.6, 6.7, 7.8, 8.6], "RPBE": [0.24, 0.51, 7.7, 8.6, 9.3], "bonds_at_the_saddle": "Co–N 2.97 Å", "log10_prefactor": 13.1}, {"step": "tmeda* → tmeda(g)", "times": "2", "rev-vdW-DF2": [1.64, 1.64, 2.9, 5.7, 7.6], "r²SCAN+rVV10": [1.88, 1.88, 0.4, 3.6, 5.9], "optB88-vdW": [1.7, 1.7, 2.4, 5.2, 7.2], "RPBE": [-0.05, 0.0, 13.0, 13.1, 13.1], "log10_prefactor": 20.2}, {"step": "Co* → Co(s)", "times": "2", "reaction_energy_eV": {"rev-vdW-DF2": 0.24, "r²SCAN+rVV10": 0.29, "optB88-vdW": 0.21, "RPBE": 0.38}}]}, {"dose": "SiHCl3", "sum": "SiHCl3(g) + Cl* → SiCl3* + HCl(g)", "steps": [{"step": "SiHCl3(g) → SiHCl3*", "rev-vdW-DF2": [-0.39, 0.0, 4.8, 4.8, 4.7], "r²SCAN+rVV10": [-0.41, 0.0, 4.8, 4.8, 4.8], "optB88-vdW": [-0.5, 0.0, 4.8, 4.8, 4.8], "RPBE": [0.22, 0.22, -1.1, -0.4, 0.1]}, {"step": "SiHCl3* → SiCl3* + H*", "rev-vdW-DF2": [-1.03, 0.6, 6.7, 7.7, 8.4], "r²SCAN+rVV10": [-1.23, 0.54, 7.3, 8.2, 8.8], "optB88-vdW": [-0.86, 0.7, 5.7, 6.8, 7.7], "RPBE": [-0.66, 0.72, 5.4, 6.6, 7.5], "bonds_at_the_saddle": "Si–H 1.65 Å", "log10_prefactor": 13.0}, {"step": "Cl* + H* → HCl*", "rev-vdW-DF2": [1.07, 1.29, 0.7, 3.0, 4.7], "r²SCAN+rVV10": [1.38, 1.6, -2.5, 0.3, 2.4], "optB88-vdW": [1.01, 1.28, 0.9, 3.1, 4.8], "RPBE": [0.81, 1.18, 1.9, 4.0, 5.5], "bonds_at_the_saddle": "Cl–H 1.49 Å", "log10_prefactor": 14.4}, {"step": "HCl* → HCl(g)", "rev-vdW-DF2": [0.22, 0.22, 12.0, 12.2, 12.4], "r²SCAN+rVV10": [0.22, 0.22, 12.0, 12.3, 12.4], "optB88-vdW": [0.25, 0.25, 11.6, 12.0, 12.2], "RPBE": [0.0, 0.0, 13.0, 13.1, 13.1], "log10_prefactor": 14.2}]}, {"dose": "H2", "sum": "2 Co(s) + SiCl3* + 3 H2(g) + 3 Cl* → Co2Si(s) + 6 HCl(g)", "steps": [{"step": "SiCl3* → SiCl2* + Cl*", "rev-vdW-DF2": [0.09, 0.36, 9.0, 9.6, 10.1], "r²SCAN+rVV10": [-0.09, 0.31, 9.5, 10.1, 10.5], "optB88-vdW": [0.15, 0.39, 8.6, 9.3, 9.8], "RPBE": [0.08, 0.38, 8.8, 9.5, 10.0], "bonds_at_the_saddle": "Cl–Si 2.86 Å", "log10_prefactor": 12.8}, {"step": "SiCl2* → SiCl* + Cl*", "rev-vdW-DF2": [0.04, 0.71, 5.3, 6.7, 7.6], "r²SCAN+rVV10": [-0.22, 0.8, 4.4, 5.9, 6.9], "optB88-vdW": [0.2, 0.73, 5.2, 6.5, 7.5], "RPBE": [-0.05, 0.77, 4.8, 6.2, 7.2], "bonds_at_the_saddle": "Si–Cl 2.74 Å", "log10_prefactor": 12.9}, {"step": "H2(g) → H2*", "times": "3", "rev-vdW-DF2": [-0.05, 0.0, 5.8, 5.7, 5.7], "r²SCAN+rVV10": [-0.04, 0.0, 5.8, 5.7, 5.7], "optB88-vdW": [-0.06, 0.0, 5.8, 5.7, 5.7], "RPBE": [0.01, 0.01, 5.8, 5.7, 5.7]}, {"step": "SiCl* → Cl* + Si*", "rev-vdW-DF2": [0.26, 0.64, 6.3, 7.5, 8.3], "r²SCAN+rVV10": [0.38, 0.96, 2.9, 4.7, 6.0], "optB88-vdW": [0.25, 0.52, 7.6, 8.6, 9.2], "RPBE": [0.49, 0.93, 3.3, 5.0, 6.2], "bonds_at_the_saddle": "Si–Cl 3.12 Å", "log10_prefactor": 13.2}, {"step": "H2* → 2 H*", "times": "3", "rev-vdW-DF2": [-0.66, 0.56, 5.0, 6.0, 6.7], "r²SCAN+rVV10": [-0.96, 0.4, 6.6, 7.4, 7.9], "optB88-vdW": [-0.55, 0.62, 4.4, 5.5, 6.3], "RPBE": [-0.55, 0.66, 4.0, 5.1, 6.0], "bonds_at_the_saddle": "H–H 0.77 Å", "log10_prefactor": 10.9}, {"step": "2 Co(s) + Si* → Co2Si(s)", "reaction_energy_eV": {"rev-vdW-DF2": -1.27, "r²SCAN+rVV10": -0.93, "optB88-vdW": -1.23, "RPBE": -1.04}}, {"step": "Cl* + H* → HCl*", "times": "6", "values": "as above"}, {"step": "HCl* → HCl(g)", "times": "6", "values": "as above"}]}]}, "competing_reactions": {"fastest_steps_of_each_reactant_and_ligand": {"Co(tmeda)Cl2*": [{"step": "Co(tmeda)Cl2* + Si* → Co(tmeda)Cl* + SiCl*", "rev-vdW-DF2": [-0.83, 0.0, 12.5, 12.2, 12.1], "r²SCAN+rVV10": [-0.49, 0.47, 5.9, 6.8, 7.4], "optB88-vdW": [-0.63, 0.0, 11.8, 11.7, 11.6], "RPBE": [-0.9, 0.09, 9.9, 10.1, 10.2], "bonds_at_the_saddle": "Co–Cl 2.36 Å, Cl–Si 2.70 Å", "log10_prefactor": 12.2}, {"step": "Co(tmeda)Cl2* → Co(tmeda)Cl* + Cl*", "values": "as above"}, {"step": "Co(tmeda)Cl2* + SiCl3* → Co(tmeda)Cl* + SiCl4*", "note": "In DFT further bonds parted beyond its top.", "rev-vdW-DF2": [0.29, 0.51, 6.9, 7.9, 8.5], "r²SCAN+rVV10": [0.92, 0.92, 2.8, 4.6, 5.9], "optB88-vdW": [0.35, 0.47, 7.3, 8.2, 8.8], "RPBE": [-0.09, 0.68, 5.1, 6.3, 7.2], "bonds_at_the_saddle": "Co–Cl 3.65 Å, Cl–Si 2.84 Å", "log10_prefactor": 12.3}, {"step": "Co(tmeda)Cl2* → Co(tmeda)Cl2(g)", "rev-vdW-DF2": [2.35, 2.35, -5.0, -0.8, 2.1], "r²SCAN+rVV10": [2.3, 2.3, -4.4, -0.3, 2.5], "optB88-vdW": [2.35, 2.35, -5.0, -0.8, 2.1], "RPBE": [0.3, 0.3, 13.0, 13.1, 13.1], "log10_prefactor": 19.9}], "SiHCl3*": [{"step": "SiHCl3* → SiHCl3(g)", "rev-vdW-DF2": [0.39, 0.39, 12.4, 12.9, 13.1], "r²SCAN+rVV10": [0.41, 0.41, 12.2, 12.7, 13.1], "optB88-vdW": [0.5, 0.5, 11.2, 11.9, 12.4], "RPBE": [-0.22, 0.0, 13.0, 13.1, 13.1], "log10_prefactor": 16.3}, {"step": "SiHCl3* → SiCl3* + H*", "values": "as above"}, {"step": "SiHCl3* → SiHCl2* + Cl*", "rev-vdW-DF2": [-0.77, 1.02, 1.5, 3.4, 4.7], "r²SCAN+rVV10": [-0.96, 1.0, 1.8, 3.7, 4.9], "optB88-vdW": [-0.62, 1.11, 0.6, 2.7, 4.1], "RPBE": [-0.36, 1.32, -1.6, 0.8, 2.5], "bonds_at_the_saddle": "Si–Cl 2.24 Å", "log10_prefactor": 12.4}], "H2*": [{"step": "H2* → H2(g)", "rev-vdW-DF2": [0.05, 0.05, 11.2, 11.2, 11.1], "r²SCAN+rVV10": [0.04, 0.04, 11.3, 11.3, 11.2], "optB88-vdW": [0.06, 0.06, 11.1, 11.1, 11.0], "RPBE": [-0.01, 0.0, 11.9, 11.7, 11.6], "log10_prefactor": 11.6}, {"step": "H2* → 2 H*", "values": "as above"}, {"step": "H2* + Cl* → HCl* + H*", "rev-vdW-DF2": [0.42, 1.11, -1.5, 0.4, 1.7], "r²SCAN+rVV10": [0.42, 1.16, -2.0, 0.0, 1.4], "optB88-vdW": [0.46, 1.15, -1.8, 0.1, 1.5], "RPBE": [0.26, 1.15, -1.9, 0.1, 1.4], "bonds_at_the_saddle": "H–H 1.06 Å, H–Cl 1.54 Å", "log10_prefactor": 10.2}], "tmeda*": [{"step": "tmeda* → tmeda(g)", "values": "as above"}, {"step": "tmeda* → CH3N(CH3)CH2CHN(CH3)CH3* + H*", "rev-vdW-DF2": [0.04, 1.13, 2.4, 4.3, 5.6], "r²SCAN+rVV10": [-0.22, 1.06, 3.3, 5.0, 6.2], "optB88-vdW": [0.16, 1.26, 1.0, 3.2, 4.6], "RPBE": [0.25, 1.21, 1.6, 3.6, 5.1], "bonds_at_the_saddle": "C–H 1.43 Å", "log10_prefactor": 14.3}, {"step": "tmeda* → CH3N(CH2)CH2CH2N(CH3)CH3* + H*", "rev-vdW-DF2": [0.26, 1.17, 1.5, 3.4, 4.7], "r²SCAN+rVV10": [0.09, 1.03, 2.9, 4.6, 5.7], "optB88-vdW": [0.38, 1.32, -0.1, 2.1, 3.6], "RPBE": [0.4, 1.37, -0.7, 1.6, 3.2], "bonds_at_the_saddle": "C–H 1.49 Å", "log10_prefactor": 13.6}]}, "the_precursor_alone": {"about": "One dose and purge of the precursor on the clean face at 400 °C, in rev-vdW-DF2's simulation.", "gases_given_off_less_taken_up_per_nm2": {"Co(tmeda)Cl2(g)": -10, "tmeda(g)": 9.0, "HCl(g)": 3.0, "SiCl2(g)": 3.0, "CH3NCH2(g)": 1.8, "C2H2(g)": 1.2, "HN(CH3)2(g)": 1.0}, "left_on_each_nm2": {"Cl*": 7.7, "Co*": 3.4, "SiCl3*": 0.87, "C2*": 0.19}, "one_of_its_routes": "Co(tmeda)Cl2(g) → Co* + tmeda(g) + 2 Cl*", "steps": [{"step": "Co(tmeda)Cl2(g) → Co(tmeda)Cl2*", "values": "as above"}, {"step": "Co(tmeda)Cl2* → Co(tmeda)Cl* + Cl*", "values": "as above"}, {"step": "Co(tmeda)Cl* → Co(tmeda)* + Cl*", "values": "as above"}, {"step": "Co(tmeda)* → Co* + tmeda*", "values": "as above"}, {"step": "tmeda* → tmeda(g)", "values": "as above"}]}, "by_thermodynamics": {"about": "Each reactant's most favourable overall reaction by itself or with the film, whatever its rate, among the calculated solids and this network's gases, by rev-vdW-DF2's free energy at 300 °C.", "Co(tmeda)Cl2": {"reaction": "9 CoSi2(s) + Co(tmeda)Cl2(g) → 1/2 Si3N4(s) + 10 CoSi(s) + 6 SiC(s) + 1/2 SiCl4(g) + 8 H2(g)", "electronic energy, and free energy at 200, 300 and 400 °C with each gas at 1 bar, in eV": {"rev-vdW-DF2": [-5.91, -11.36, -12.13, -12.9], "r²SCAN+rVV10": [-4.93, -10.39, -11.16, -11.93], "optB88-vdW": [-6.1, -11.55, -12.32, -13.1], "RPBE": [-3.7, -9.15, -9.92, -10.7]}, "agreement": "The functionals agree on the sign at 300 °C, where they differ by up to 2.40 eV, or 21% of its mean size."}, "SiHCl3": {"reaction": "SiHCl3(g) → 1/4 Si(s) + 3/4 SiCl4(g) + 1/2 H2(g)", "electronic energy, and free energy at 200, 300 and 400 °C with each gas at 1 bar, in eV": {"rev-vdW-DF2": [-0.01, -0.08, -0.09, -0.1], "r²SCAN+rVV10": [0.0, -0.07, -0.08, -0.09], "optB88-vdW": [0.0, -0.06, -0.07, -0.09], "RPBE": [0.08, 0.01, 0.0, -0.01]}, "agreement": "The functionals disagree on the sign at 300 °C, where they differ by up to 0.09 eV."}, "H2": "none"}, "decomposition_in_the_gas": {"method": "Single points in Gaussian bases in our DFT code, on PBE0-D3(BJ) structures, for the single steps that a search with the learned potential OrbMol-v2 found likeliest. Saddles have transition-state theory's rates, and bonds that break without one a ceiling, from rejoining at every collision. The rates are for 10 Pa of the vapour in 100 Pa of N2, and are forward ones alone, so less is lost where the products rejoin. Surfaces, chains and routes of several steps aren't counted, and can be far faster. Against 5 measured rates of silanes' and aluminium alkyls' eliminations at high pressure, the rates were off by a mean factor of 18.1 in ωB97M-V, 19.8 in PBE0-D3(BJ) and 86.0 in r²SCAN-D4. As free-energy barriers, in ωB97M-V, 8 differences between them of over 0.2 eV (0.68 on average) were 29% off, and 100% had the right sign. So ωB97M-V missed our pass mark (tenfold, with differences under 50% off and 85% right in sign). No transition metal's rate was checked, nor the slowing at low pressure. These rates aren't in the simulation.", "Co(tmeda)Cl2": {"fastest_at_400_°C": "Co(tmeda)Cl2 → CoCl2 + tmeda", "doubts": ["Some of these results are doubtful; see the notes after them."], "log10 of a ceiling on the calculated channels' forward rate per second at 200, 300 and 400 °C": {"ωB97M-V": [-4.8, -0.8, 2.1], "PBE0-D3(BJ)": [-4.5, -0.5, 2.3], "r²SCAN-D4": [-4.4, -0.4, 2.4], "ωB97M(2)": [-6.2, -1.9, 1.1], "CCSD(T)": [-8.2, -3.5, -0.3]}, "notes_on_the_results": {"doubts": ["ωB97M-V's energy of Co(tmeda)Cl2 → CoCl2 + tmeda is 30 kJ/mol below CCSD(T)'s 259 (both electronic), so the main value is unsure."]}}, "SiHCl3": {"fastest_at_400_°C": "SiHCl3 → SiCl2 + HCl", "log10 of the calculated channels' forward rate per second at 200, 300 and 400 °C": {"ωB97M-V": [-18.0, -12.5, -8.6], "PBE0-D3(BJ)": [-16.2, -11.0, -7.4], "r²SCAN-D4": [-15.6, -10.5, -7.0], "ωB97M(2)": [-18.8, -13.1, -9.2], "CCSD(T)": [-18.4, -12.8, -8.9]}}, "H2": {"fastest_at_400_°C": "H2 → 2 H", "log10 of a ceiling on the calculated channels' forward rate per second at 200, 300 and 400 °C": {"ωB97M-V": [-39.8, -31.6, -25.8], "PBE0-D3(BJ)": [-38.0, -30.1, -24.5], "r²SCAN-D4": [-39.4, -31.3, -25.6], "ωB97M(2)": [-39.8, -31.6, -25.8], "CCSD(T)": [-40.2, -31.9, -26.1]}}}}, "simulated_growth": {"about": "Simulated every 25 °C. Growth is the metal's atoms a nm² in the last cycle, and counts from 0.15. It's unlimited, as in chemical vapour deposition, if it's over 30 or if a dose of the precursor by itself still deposits over a quarter as much after 200 to 1,900 s of it, on the shared steps, which lack any traps or routes that this cycle's add. That deposit may then still be changing, by tenfold or more. What one reactant deposits otherwise is named at about that share, and etching is a net loss of the metal. Such rates assume an endless supply of gas. Self-limited growth needn't be saturated, since the cycle may clear the residues that stop a reactant by itself. A window is where growth is self-limited, the metal's share of the deposit is within 9 at.% of the film's, the precursor doesn't go on depositing with its residues, and no foreign solid is named. One is named only if it's favoured at the end of every dose (in unlimited growth, of the precursor's), among the elements and the incomplete set of compounds, nearly all binary, that were calculated. The face also has to hold over one atom a nm² of each of its foreign elements, even if only in whole ligands, so a solid may be favoured within a window too. Of several, the one that gains most for each of its atoms is named, though another may be more stable. Wherever growth passed those tests as self-limited, up to five cycles were also run with the precursor's dose 100 times as long, and likewise with that of any co-reactant with Al or Zn. The precursor's part of a deposit is its metal, and that co-reactant's is all the rest. Unless that part was then under 4.5 atoms a nm², or under 7.5 times the usual growth, whole runs followed with the dose 10 and 100 times as long, and one that swings gives its mean. A rise from one length to the next is steep if each usual dose's length adds over 0.15 atoms a nm², and over a quarter of the usual growth. Growth doesn't count as self-limited where that part passes 45 atoms a nm² (80 for the precursor on a metal, with a co-reactant of Si or B, or with one of Al or Zn where the precursor alone deposits under 0.15) with or after a steep rise, even if it then levels off. Where the hundredfold dose gave under 45, but over 13.5 and over 22.5 times the usual growth, a dose 1,000 times as long was run too, which counts only if its own rise is steep. All those runs start from the clean face, which a longer dose can poison sooner, so a rise can be missed. The amounts are given up to 400 °C, and not for the further runs. All four functionals put every checked deposition from a halide, a carbonyl or RuO4 too far uphill, by about half of its enthalpy's mean size, so a lack of growth, or etching, may be false even where they agree.", "doubt": "Any metal from the precursor by itself grows at this compound face's rates, though it would soon cover the face, so such growth may be false. As the precursor lands, a ligand already lets go of much of its hold on the metal, so its binding includes that, and its first barriers aren't those of the whole molecule. Whether a search finds such a form is partly chance, and can make similar precursors' binding differ by over 2 eV. The precursor's carbon has no sink in the model's main runs, so any that stays shuts the face, and limits the growth by assumption. A lack of deposition by the precursor alone, or a window's upper end, is therefore no sign that it's stable. In the other limit, if its carbon can also become graphite with no barrier, which may be too easy, the precursor alone first goes on depositing at 450 °C in rev-vdW-DF2. Only bare C atoms and chains become graphite, so any other fragments can jam the face, and delay that by over 100 K. Near or below the simulated amounts of Cl*, DFT's layers rebuild the face or react, so their saturation is unsure, and a real face may go on reacting.", "rev-vdW-DF2": {"outcomes": {"50 to 125 °C": "no growth of CoSi2", "150 to 500 °C": "self-limited growth, off the film's composition", "525 to 650 °C": "self-limited growth, off the film's composition; a dose converts or removes nearly all of the main solid within reach, so the amounts may depend on that assumed depth"}, "°C": [100, 150, 200, 250, 300, 350, 400], "Co in a cycle": [0.0064, 0.18, 4.7, 6.1], "Si in a cycle": [0, 0.098, 3.0, 2.7, 2.8, 2.0], "Co from the precursor alone, with no sink for its carbon": [0.0061, 0, 0, 0, 0, 0.0078, 0.011], "Co from the precursor alone, if its residues can form solids, and its carbon graphite, with no barrier": [0.0061, 0, 0, 0, 0, 0.018, 0.016], "C left in broken ligands by its first dose": [0.44, 0.33, 0, 0, 0.0089, 0.11], "at_125_°C_where_the_cycles_give_no_growth": {"left_on_each_nm2": {"Cl*": 8.1, "SiCl3*": 3.3, "H*": 2.3, "Co*": 1.5}, "most_limiting_step": "Cl* + H* → HCl*, in the dose and purge of H2. Its barrier on the bare face is 1.29 eV. Made ten times faster both ways, it raises the growth a few cycles later from 0.044 to 0.13, the most of 10 tried that pile up no residue. Over the last 20 of 200 more cycles the mean growth is 0.17 with that haste, and 0.039 without."}}, "r²SCAN+rVV10": {"outcomes": {"50 to 225 °C": "no growth of CoSi2", "250 to 475 °C": "self-limited growth, off the film's composition", "500 to 625 °C": "unlimited growth, off the film's composition"}, "°C": [100, 150, 200, 250, 300, 350, 400], "Co in a cycle": [0, 0, 0.018, 0.27, 1.5, 3.4, 3.8], "Si in a cycle": [0, 0, 0.018, 0.27, 1.5, 3.4, 3.8], "Co from the precursor alone, with no sink for its carbon": [0, 0, 0, 0, 0, -0.0074, 0.0074], "Co from the precursor alone, if its residues can form solids, and its carbon graphite, with no barrier": [0, 0, 0, 0, 0, -0.0074, 0.0083], "still_changing_in_the_last_cycle": "200 °C", "C left in broken ligands by its first dose": [0.013, 0.051, 0.26, 0.73, 0.083, 0, 0.011], "at_225_°C_where_the_cycles_give_no_growth": {"left_on_each_nm2": {"Cl*": 8.1, "SiCl*": 3.6, "SiCl3*": 1.4, "Co*": 0.98}, "most_limiting_step": "Cl* + H* → HCl*, in the dose and purge of H2. Its barrier on the bare face is 1.60 eV. Made ten times faster both ways, it raises the growth a few cycles later from 0.073 to 0.61, the most of 9 tried that pile up no residue. Over the last 20 of 200 more cycles the mean growth is 0.61 with that haste, and 0.073 without."}}, "optB88-vdW": {"°C": [100, 150, 200, 250, 300, 350, 400], "Co in a cycle": [0, 0.035, 7.3, 6.9, 5.5], "Si in a cycle": [0, 0.017, 1.4, 1.1, 0.45], "Co from the precursor alone, with no sink for its carbon": [0, 0, 0, 0, 0.019, 0.006, 0], "Co from the precursor alone, if its residues can form solids, and its carbon graphite, with no barrier": [0, 0, 0, 0, 0.019, 0, 0], "C left in broken ligands by its first dose": [0, 0, 0, 0, 0, 0.013, 0.062], "at_175_°C_where_the_cycles_give_no_growth": {"left_on_each_nm2": {"Cl*": 8.1, "SiCl3*": 3.1, "Co*": 2.3, "H*": 0.062}, "most_limiting_step": "Cl* + H* → HCl*, in the dose and purge of H2. Its barrier on the bare face is 1.28 eV. Made ten times faster both ways, it raises the growth a few cycles later from 0.14 to 0.67, the most of 11 tried that pile up no residue. Over the last 20 of 200 more cycles the mean growth is 0.67 with that haste, and 0.14 without."}}, "RPBE": {"outcomes": {"50 to 150 °C": "no growth of CoSi2", "175 to 650 °C": "self-limited growth, off the film's composition"}, "°C": [100, 150, 200, 250, 300, 350, 400], "Co in a cycle": [0, 0.086, 0.3, 0.4, 0.36, 0.34, 0.33], "Si in a cycle": [0, 0, 0, 0, 0, 0, 0], "Co from the precursor alone, with no sink for its carbon": [0, 0, -0.0066, -0.014, 0, 0.017, -0.006], "Co from the precursor alone, if its residues can form solids, and its carbon graphite, with no barrier": [0, 0, -0.0066, -0.014, 0, 0.017, -0.0057], "still_changing_in_the_last_cycle": "150 °C", "C left in broken ligands by its first dose": [0, 0, 0, 0, 0, 0, 0], "at_150_°C_where_the_cycles_give_no_growth": {"left_on_each_nm2": {"Co*": 2.8, "H*": 0.12}}}, "rev-vdW-DF2, if every adsorbate crowds every other": {"50 to 225 °C": "no growth of CoSi2", "250 to 525 °C": "self-limited growth, off the film's composition", "550 °C": "unlimited growth, off the film's composition, with solid C favoured", "575 to 650 °C": "self-limited growth, off the film's composition"}, "rev-vdW-DF2, if a metal atom can join or leave the film with one halogen, as at a kink": {"50 to 125 °C": "no growth of CoSi2", "150 to 500 °C": "self-limited growth, off the film's composition", "525 to 650 °C": "self-limited growth, off the film's composition; a dose converts or removes nearly all of the main solid within reach, so the amounts may depend on that assumed depth"}}, "one_simulated_cycle": {"about": "Cycle 42 of rev-vdW-DF2's simulation at 275 °C, on each nm². Only the largest amounts are given.", "doses": [{"dose": "Co(tmeda)Cl2", "gases_given_off_less_taken_up": {"Co(tmeda)Cl2(g)": -5.7, "tmeda(g)": 4.8, "HN(CH3)2(g)": 1.3, "C2H2(g)": 0.89, "HCl(g)": 0.58, "CH3NCH2(g)": 0.47, "H2(g)": 0.19}, "left_after_its_purge": {"Cl*": 8.0, "Co*": 3.5, "SiCl3*": 0.92}, "change_in_solids": {"Co(s)": 7.4, "Co2Si(s)": -0.93}}, {"dose": "SiHCl3", "gases_given_off_less_taken_up": {"SiHCl3(g)": -2.7, "HCl(g)": 2.7, "H2(g)": 0.023}, "left_after_its_purge": {"Cl*": 8.0, "Co*": 3.5, "SiCl3*": 2.8}, "change_in_solids": {"Co(s)": -1.8, "Co2Si(s)": 0.9}}, {"dose": "H2", "gases_given_off_less_taken_up": {"HCl(g)": 16, "H2(g)": -8.2}, "left_after_its_purge": {"Co*": 3.4}, "change_in_solids": {"Co(s)": -5.4, "Co2Si(s)": 2.8}}]}, "simulated_window_up_to_400_°C": {"rev-vdW-DF2": "none", "r²SCAN+rVV10": "none", "optB88-vdW": "none", "RPBE": "none", "agreement": "No functional has one.", "rev-vdW-DF2, if every adsorbate crowds every other": "none", "rev-vdW-DF2, if the steps whose tops weren't found have no barrier": "none", "rev-vdW-DF2, if a metal atom can join or leave the film with one halogen, as at a kink": "none", "self-limited growth, without the window's other conditions": {"rev-vdW-DF2": "150 to 400 °C", "r²SCAN+rVV10": "250 to 400 °C", "optB88-vdW": "200 to 400 °C", "RPBE": "175 to 400 °C"}}}